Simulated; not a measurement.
{"formula": "ScMoO2", "space_group": "C2/c", "property": "band gap and magnetic moments under pressure", "method": {"name": "r²SCAN+U (U = 2.7 eV on Mo), from cells of slightly less and more volume with the shape and atoms relaxed, at 0 K", "program": "our DFT code", "known_error": "In our tests of r²SCAN on nine mostly stiff crystals without moments, the gap's dE/d ln V was on average 1.0 eV from the measured one and its dE/dP 7 meV per GPa, though a soft crystal's error per GPa can be many times that, and those tests say nothing of a magnet's slopes."}, "notes": ["The remaining notes are on the crystal's structure and ground state.", "In r²SCAN+U, our DFT code puts Mo₂O₃, of which our lists have no measured sample, 0.2 eV per Mo below a mixture of Mo and MoO₂, with the metal at its fitted energy. VASP, whose U acts on other orbitals, puts it 0.1 eV above. So the energy of a reaction in which trivalent Mo changes its valence is unsure by a few tenths of an eV per Mo, which can bear on the energy above the hull.", "A non-collinear magnetic order, of which none was calculated, may be lower.", "The gap in r²SCAN+U may be too narrow, but a U on Mo or W can also open a gap in a crystal that is really a metal.", "r²SCAN+U can choose the wrong magnetic order, or give one to a crystal that really has none."], "caution": "The crystal's structure or ground state is in some doubt; see the notes after the results.", "values": {"gap_slope_with_pressure_meV_per_GPa": -10.4, "gap_slope_with_log_volume_eV": 1.42, "least_direct_gap_slope_with_log_volume_eV": 2.22, "log_moment_slope_with_log_volume": 0.56, "hydrostatic_bulk_modulus_GPa": 137}, "structure": {"cell": {"a": 12.768, "b": 3.187, "c": 5.553, "beta": 98.29}, "sites": [["Sc", "4c", 0.25, 0.25, 0], ["Mo", "4e", 0, 0.2039, 0.25], ["O", "8f", 0.1681, 0.2461, 0.3057]], "relaxed_in": "r²SCAN+U (U = 2.7 eV on Mo)", "starting_structure": "a calculated one from the Alexandria database"}, "ground_state": {"method": "r²SCAN+U", "program": "our DFT code", "energy_above_hull_meV_per_atom": 277, "band_gap_eV": 0.4, "magnetic_order": "antiferromagnetic"}, "notes_on_the_results": {"notes": ["With 2% less and more volume (steps of 0.02 in ln V), and the shape and atoms relaxed, in the same magnetic order, the pressure changes by +2.85 and −2.63 GPa, which is a bulk modulus of 137 GPa. Each 1% of volume changes a by 0.18%, b by 0.43% and c by 0.40%, and the angles too.", "The r²SCAN+U gap changes by −29 meV when squeezed and by +28 meV when stretched, so dE/d ln V is 1.42 eV and dE/dP is −10.4 meV per GPa.", "The least direct gap changes by −45 meV when squeezed and by +44 meV when stretched, so its dE/d ln V is 2.22 eV and its dE/dP is −16.3 meV per GPa.", "The integral of the spin density's size, which is 0.95 μB per atom, changes by −1.13% when squeezed and by +1.11% when stretched, so d ln m/d ln V is 0.56.", "The remaining notes are on the crystal's structure and ground state.", "The crystal's relaxation began in space group R-3m with 4 atoms in the primitive cell, and didn't keep that symmetry.", "The lowest calculated mixture of competing phases rests on the fitted energy of Mo, with which that metal's compounds are usually off by 0.1 eV for each of its atoms, and seldom by over 0.3. Alloys and other metal-rich compounds of Mo are left out in r²SCAN+U, and one of them might lower the mixture.", "A U works against bonds between atoms of Mo or W, and favours moments in their place: in our tests with r²SCAN, it removed the pairs of MoO₂'s measured structure, and took the real La₂Mo₂O₇ from 9 to 67 meV per atom above the hull. Here such atoms have moments and lie near enough to bond, so those moments, the structure and any gap may be false, and the crystal may seem more stable than it is."]}, "run_times": {"this_property": ["Our DFT code, r²SCAN+U relaxation in a fixed cell, 9 runs (16 atoms, 168 k-points, spin-polarised): from 37 s (1 step) to 93 s (5 steps) on 16 vCPUs (Intel Xeon), summing to 11 min.", "Our DFT code, r²SCAN+U single point with band energies, 3 runs (16 atoms, 168 k-points, bands at 81 k-points, spin-polarised): 33 to 40 s each on 16 vCPUs (Intel Xeon), summing to 1.8 min.", "Together these used 3.5 vCPU-hours."]}}